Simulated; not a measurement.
{"formula": "K3LiZn2H8", "space_group": "P-3m1", "property": "spin–orbit splittings at the band edges", "method": {"name": "r²SCAN with spin–orbit coupling", "program": "dft", "known_error": "In our tests on 11 semiconductors with no atom heavier than tellurium, r²SCAN's split-off energies were typically 5% under the measured ones (in Carrier and Wei, arXiv:cond-mat/0403409), while its gaps are usually too narrow, and its spin splittings have had only one test against measurement (Sakano et al., arXiv:1205.3005)."}, "notes": ["The bands, and so the gap, were made self-consistent with spin–orbit coupling, with no atom moved.", "The crystal has an inversion, which with time reversal keeps every level twofold, so no band's spins are split.", "Coordinates of k are in the reciprocal axes of the conventional cell.", "The remaining notes are on the crystal's structure and ground state.", "The gap in r²SCAN is typically 20 to 30% too narrow, by our tests."], "values": {"r²SCAN_gap_without_the_coupling_eV": 4.51, "r²SCAN_gap_with_the_coupling_eV": 4.51, "valence_top_at": "near k = (0.15, 0, 0.02)", "conduction_bottom_at": "K", "valence_spin_splitting_meV": 0, "valence_spin_splitting_coefficient_α_eV_Å": 0, "conduction_spin_splitting_meV": 0, "conduction_spin_splitting_coefficient_α_eV_Å": 0}, "structure": {"cell": {"a": 5.59, "c": 7.397}, "sites": [["K", "1a", 0, 0, 0], ["K", "2d", "1/3", "2/3", 0.3245], ["Li", "1b", 0, 0, 0.5], ["Zn", "2d", "1/3", "2/3", 0.7559], ["H", "2d", "1/3", "2/3", 0.972], ["H", "6i", 0.1746, 0.8254, 0.6687]], "relaxed_in": "r²SCAN", "starting_structure": "a calculated one from the Alexandria database"}, "ground_state": {"method": "r²SCAN", "program": "dft", "energy_above_hull_meV_per_atom": 4, "magnetic_order": "none"}, "notes_on_the_results": {"notes": ["Without the coupling, neither edge is a threefold level that lies clear of the other bands, so no split-off energy is given."]}, "run_times": {"this_property": ["r²SCAN+SOC single point with band energies (14 atoms, 48 k-points, with a search for the band edges over many further k-points): 8 s on 16 vCPUs (Intel Xeon)."]}}